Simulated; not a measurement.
{"formula": "Ag2MgF4", "space_group": "Cmmm", "property": "band gap under pressure", "method": {"name": "r²SCAN, from cells of slightly less and more volume with the shape and atoms relaxed, at 0 K", "program": "dft", "known_error": "In our tests of r²SCAN on nine mostly stiff crystals without moments, the gap's dE/d ln V was on average 1.0 eV from the measured one and its dE/dP 7 meV per GPa, though a soft crystal's error per GPa can be many times that."}, "notes": ["The remaining notes are on the crystal's structure and ground state.", "r²SCAN puts Cu's and Ag's filled d levels too high, so such a compound's gap is typically 1 to 2 eV too narrow, and can close."], "caution": "Some of these results are doubtful; see the notes after them.", "structure": {"cell": {"a": 5.243, "b": 11.426, "c": 3.048}, "sites": [["Ag", "4i", 0, 0.173, 0], ["Mg", "2c", 0.5, 0, 0.5], ["F", "4g", 0.2537, 0, 0], ["F", "4j", 0, 0.3293, 0.5]], "relaxed_in": "r²SCAN", "starting_structure": "a calculated one from the Alexandria database"}, "values": {"gap_slope_with_pressure_meV_per_GPa": -9.4, "gap_slope_with_log_volume_eV": 0.62, "least_direct_gap_slope_with_log_volume_eV": -1.11, "hydrostatic_bulk_modulus_GPa": 66.5}, "ground_state": {"method": "r²SCAN", "program": "dft", "energy_above_hull_meV_per_atom": 41, "band_gap_eV": 1.82, "magnetic_order": "none"}, "notes_on_the_results": {"notes": ["With 2% less and more volume (steps of 0.02 in ln V), and the shape and atoms relaxed, the pressure changes by +1.41 and −1.25 GPa, which is a bulk modulus of 66.5 GPa. Each 1% of volume changes a by 0.62%, b by −0.04% and c by 0.41%.", "The r²SCAN gap changes by −12 meV when squeezed and by +13 meV when stretched, so dE/d ln V is 0.62 eV and dE/dP is −9.4 meV per GPa.", "The least direct gap changes by +23 meV when squeezed and by −21 meV when stretched, so its dE/d ln V is −1.11 eV and its dE/dP is 16.7 meV per GPa.", "In this method a strain lowers the structure's energy, so it is mechanically unstable, and these results are for it with its symmetry kept.", "A slope of under 1 eV in the volume is within the method's error, so even its sign is unsure."]}, "run_times": {"this_property": ["r²SCAN relaxation in a fixed cell, 8 runs (7 atoms, 384 k-points): from 14 s (1 step) to 36 s (4 steps) on 4 vCPUs (Intel Xeon), summing to 3.3 min.", "r²SCAN single point with band energies, 3 runs (7 atoms): from 8 s (120 k-points, bands at 44 k-points) to 9 s (96 k-points, bands at 63 k-points) on 4 vCPUs (Intel Xeon), summing to 26 s.", "Together these used 15 vCPU-minutes."]}}